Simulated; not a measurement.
{"formula": "Ca5Au4", "space_group": "P2_1/c", "property": "orbital make-up of the electronic states", "method": {"name": "r²SCAN, with Löwdin's projections of the states", "program": "our DFT code", "known_error": "In our tests on 61 crystals, our DFT code and VASP agreed within 0.05 eV on a centre and 1 point on a share nine times in ten, but another choice of orbitals often changes a share by 10 to 60% of itself, and typically moves a centre by 0.1 eV, or by 0.3 for an early metal's d and 0.7 for a metal's p."}, "notes": ["Our DFT code projects the states on free atoms' orbitals, made orthogonal by Löwdin's method, and our own script averages over energy, so counts and shares are approximate.", "A shell's centre is the mean energy of the middle 80% of its filled states, over all its element's atoms, and its marks are the means around their 10% and 90% points. Its count includes its share of the bonds, so a formally empty shell has one too.", "Energies are from the Fermi level, and states are counted down to −12 eV. A shell may have gaps between its marks, so its centre is a mean and needn't be a level. Weight in a distant band can pull a mark far out, and the centre too.", "Densities of states are of both spins, and are converged to about 5%, except beside narrow peaks and in dips. Those at the Fermi level are averaged over about 0.1 eV, so beside a steep edge they take in its tail.", "The empty d shell of Ca is projected on for the shares, and not for the counts.", "The d shell of Ca is wide enough to take in part of the neighbours' states, so its weight at the Fermi level can be too high.", "These states are calculated without spin–orbit coupling, which would split Au 5d."], "caution": "Some of these results are doubtful; see the notes after them.", "values": {"filled_shells": {"Au 5d": {"electrons_per_atom": 9.9, "centre_eV": -4.82, "lower_mark_eV": -5.4, "upper_mark_eV": -4.2}}, "states_at_the_fermi_level_per_eV_per_atom": 0.5, "mean_states_per_eV_per_atom_in_ranges_from_the_fermi_level": {"−1.5 to 0 eV": 0.39, "−0.3 to 0 eV": 0.49, "0 to 0.3 eV": 0.53, "0 to 1.5 eV": 0.81}, "shares_at_the_fermi_level_percent": {"Ca 3d": 45, "Au 5d": 3, "the rest": 52}, "states_at_the_fermi_level_per_eV_per_atom_of_its_element": {"Ca 3d": 0.41, "Au 5d": 0.034}}, "structure": {"cell": {"a": 8.04, "b": 8.04, "c": 7.722, "beta": 109.2}, "sites": [["Ca", "2a", 0, 0, 0], ["Ca", "4e", 0.2564, 0.1712, 0.7523], ["Ca", "4e", 0.3074, 0.6784, 0.9302], ["Au", "4e", 0.0131, 0.631, 0.1288], ["Au", "4e", 0.4183, 0.0321, 0.1425]], "relaxed_in": "r²SCAN", "starting_structure": "a measured one from the Crystallography Open Database"}, "ground_state": {"method": "r²SCAN", "program": "our DFT code", "energy_above_hull_meV_per_atom": 0, "magnetic_order": "none"}, "notes_on_the_results": {"notes": ["Within 1.5 eV of the Fermi level the density of states, per eV and atom and averaged over about 0.1 eV, is highest (1.12) at +1.40 eV. Within 1.5 eV of the Fermi level it is lowest (0.32) at −1.20 eV.", "The rest of the states lies in shells that aren't named, such as most elements' outer s, or in no orbital, as between the atoms. At the Fermi level it is so large that the named shells are a poor description. Most metals' empty p shells aren't projected on, so their neighbours' counts and shares take in part of that weight."]}, "run_times": {"this_property": ["Our DFT code, r²SCAN single point with density of states, 2 runs (18 atoms, 5×5×5 k-mesh, 648-point k-mesh for the density of states): 64 to 84 s each on 16 vCPUs (AMD EPYC).", "Of these, the runs added for the analysis of the shells (methods run: r²SCAN) used 22 vCPU-minutes.", "Of these, the runs added for the analysis of the Fermi level (methods run: r²SCAN) used 17 vCPU-minutes.", "A calculation may also rest on runs that weren't added for it."]}}